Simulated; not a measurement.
{"material": "amorphous Si₃₂Te₆₃Se₅", "nominal_atomic_percent": {"Se": 5.0, "Si": 32.0, "Te": 63.0}, "how_its_cells_were_made": "A learned potential (a NEP) cooled 6 melts of about 100 atoms (starting temperature 1200 K) at 0.7 K/ps, under 0.3 GPa, and another, PET-MAD, annealed them. VASP, in r²SCAN+rVV10 without spin, then relaxed each glass's atoms and volume at 0 K. The melts were cooled under a load, which was chosen to bring six trial glasses near their measured densities. So fast a quench leaves more disorder than a real glass has, and the composition may really crystallise or unmix.", "cell": "Number 3 of 6. One cell's values scatter about the glass's.", "atoms_in_the_cell": {"Se": 5, "Si": 32, "Te": 63}, "structure": {"method": "A learned potential's quench, last relaxed in r²SCAN+rVV10 by our DFT code.", "cubic_cell_side_angstrom": 15.343, "positions_angstrom": {"Se": [[10.07, 0.44, 10.68], [8.89, 9.15, 8.97], [4.96, 12.46, 12.3], [7.1, 3.41, 1.52], [7.65, 10.6, 5.85]], "Si": [[2.11, 4.5, 11.82], [11.69, 9.14, 2.74], [0.01, 15.24, 4.93], [4.53, 13.81, 10.48], [7.5, 4.13, 6.0], [1.95, 2.99, 5.29], [10.87, 4.13, 7.85], [11.4, 7.13, 15.08], [4.67, 2.01, 11.66], [8.71, 4.67, 0.46], [6.95, 12.71, 5.24], [13.54, 12.26, 3.82], [8.78, 11.11, 7.79], [5.47, 12.63, 8.68], [8.41, 2.2, 2.98], [1.1, 14.93, 12.5], [0.98, 13.71, 1.58], [11.73, 1.49, 9.49], [14.21, 0.21, 11.99], [6.14, 12.64, 3.05], [3.95, 5.33, 4.91], [11.49, 11.98, 9.91], [2.14, 1.13, 14.04], [10.87, 13.77, 11.41], [7.14, 0.76, 4.33], [10.37, 5.97, 1.56], [15.26, 3.72, 4.34], [4.11, 5.66, 11.86], [4.39, 10.44, 11.36], [13.83, 4.36, 0.84], [1.98, 7.87, 9.99], [10.31, 10.0, 10.57]], "Te": [[9.14, 0.93, 14.78], [13.79, 13.45, 1.59], [2.49, 12.15, 0.3], [3.24, 8.82, 6.21], [6.07, 4.09, 11.97], [14.6, 5.06, 6.43], [13.98, 11.53, 10.09], [5.44, 15.06, 2.75], [5.1, 10.18, 8.94], [1.76, 3.7, 14.19], [12.28, 4.84, 2.75], [5.84, 8.88, 12.83], [12.62, 13.97, 13.19], [1.71, 0.75, 1.16], [10.25, 0.85, 1.9], [0.64, 4.76, 2.12], [6.29, 6.19, 5.12], [2.05, 14.15, 10.23], [2.46, 2.44, 10.46], [4.28, 6.86, 9.65], [4.21, 11.01, 3.07], [11.14, 11.88, 7.4], [9.15, 10.38, 12.79], [11.15, 11.42, 3.7], [13.95, 1.64, 3.7], [4.82, 13.49, 6.41], [11.81, 9.57, 0.26], [11.98, 5.94, 6.47], [9.72, 6.99, 13.14], [11.78, 3.91, 10.19], [6.02, 0.51, 10.2], [13.66, 2.57, 12.67], [12.03, 8.14, 10.91], [2.87, 4.54, 7.06], [11.11, 1.75, 7.06], [13.57, 9.94, 12.3], [0.52, 12.81, 13.77], [3.86, 7.2, 13.82], [13.93, 0.28, 9.49], [13.49, 13.82, 5.86], [13.46, 1.97, 0.02], [4.59, 0.73, 13.83], [6.25, 1.97, 6.39], [9.6, 7.76, 3.17], [8.81, 14.38, 5.18], [8.49, 4.95, 8.17], [1.7, 13.57, 3.99], [1.95, 9.87, 11.61], [9.53, 3.8, 4.54], [7.54, 6.68, 14.88], [9.88, 3.43, 13.93], [7.68, 11.56, 1.35], [1.45, 0.97, 6.69], [3.76, 3.25, 3.5], [5.41, 10.08, 0.64], [13.69, 8.14, 3.87], [1.02, 8.8, 7.82], [8.85, 13.14, 12.77], [2.59, 7.28, 4.01], [7.93, 13.12, 8.99], [15.3, 10.45, 3.97], [13.57, 6.04, 14.32], [0.38, 6.04, 10.81]]}}, "density": {"method": "The volume that VASP's r²SCAN+rVV10 gave after the learned potential's quench.", "known_error": "It was about 4% under the measured density in 32 chalcogenide glasses and films.", "g_per_cm3": 4.29}, "thermal_conductivity": {"method": "Calculated by the harmonic theory of Allen and Feldman, in r²SCAN+rVV10 without spin, by our plane-wave PAW DFT code. That relaxed the cell's atoms again at its volume, to 0.003 eV/Å, and found its force constants by perturbation theory, at 300 eV and Γ. They were interpolated to 4×4×4 wavevectors, with the long-ranged forces of the Born charges. A mode's diffusivity sums its couplings to the others by the heat flux, and we gave that sum's delta function a Gaussian's standard deviation of 0.35 meV, which is four spacings of the lower half of the modes. The modes have Bose–Einstein statistics, and the structure is frozen at every temperature. Anharmonicity, the long free paths of sound waves, any electrons' heat and a film's interfaces are left out.", "known_error": "It usually reads low, and it failed its check on changes. For about 35 chalcogenide glasses and films at room temperature, it gave a median of about 0.75 of the measured value, and 0.6 to 1.15 for eight in ten. Most bulk selenides read about 0.7, as did Ge₂Sb₂Te₅, the best-measured film, while one laboratory's films and two Te-rich glasses mostly read high. It followed the changes among bulk Ge–Ga–Se glasses, but among like tellurides it did worse than assuming none. Other temperatures are unchecked, and many such glasses soften or crystallise below 600 K.", "at_300_k_w_per_m_k": 0.104, "along_x_y_and_z_at_300_k_w_per_m_k": [0.101, 0.115, 0.097], "by_temperature_w_per_m_k": {"100 K": 0.0929, "150 K": 0.0985, "200 K": 0.102, "250 K": 0.103, "300 K": 0.104, "400 K": 0.106, "500 K": 0.106, "600 K": 0.106}}, "dielectric_response": {"method": "Perturbation theory in r²SCAN+rVV10 by our DFT code, on one shifted k-point, with the ions' part from the harmonic modes at Γ. One soft mode can dominate that part in a cell.", "known_error": "These weren't checked against measurements, and defect levels in a quenched cell's gap can inflate them. In 99 chalcogenide cells the electronic constant was a median 6% above that of a method in VASP, and the static one 9%. In this cell, the program warned that the k-points may be too few for this response.", "electronic_dielectric_constant": 7.88, "static_dielectric_constant": 9.95, "mean_born_charges_e": {"Se": -1.5, "Si": 1.72, "Te": -0.75}}, "run_times": ["r²SCAN+rVV10 relaxation, perturbation theory with a field and Allen–Feldman sums in our DFT code (100 atoms): 2,412 s on 16 vCPUs (AMD EPYC)."]}